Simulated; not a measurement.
{"formula": "InGa3N4", "space_group": "P-43m", "property": "surface energy and band edges", "of": {"face": "(1 1 1)", "terminations": ["half a plane of N, with N at 0.16 Å beneath it as cut", "half a plane of N, with InGa3 at 1.96 Å beneath it as cut"]}, "method": {"name": "r²SCAN on a slab", "program": "dft"}, "notes": ["The cut leaves half of one plane on each side, and a face that ends in a whole plane can have very different values.", "The cut breaks 12.2 Ga–N (1.97 Å) and 6.8 In–N (2.12 Å) bonds per nm², for the two new faces together.", "The slab's two sides differ, so its energy and stress are their means, and any pair of numbers is in the order of the terminations.", "The slab is bare and stoichiometric. A learned potential (PET-OMat) chose its cut.", "The remaining notes are on the crystal's structure and ground state.", "The gap in r²SCAN is typically 20 to 30% too narrow, by our tests."], "caution": "Some of these results are doubtful; see the notes after them.", "structure": {"cell": {"a": 4.623}, "sites": [["In", "1a", 0, 0, 0], ["Ga", "3c", 0, 0.5, 0.5], ["N", "4e", 0.2645, 0.2645, 0.2645]], "relaxed_in": "r²SCAN", "starting_structure": "a calculated one from the Alexandria database", "slab": {"atoms": 96, "thickness_A": 16.0, "surface_cell": {"a": 6.54, "b": 11.32, "gamma": 90.0}}}, "values": {"mean_surface_energy_J_per_m2": null, "ionisation_energy_eV": null, "electron_affinity_eV": null}, "ground_state": {"method": "r²SCAN", "program": "dft", "energy_above_hull_meV_per_atom": 55, "magnetic_order": "none"}, "notes_on_the_results": {"notes": ["As cut, the slab has an electric field inside, from a polar cut or from charge that passes between its sides, and it wasn't relaxed. Another termination of this face needn't have one. Such a field tilts a slab's levels, and makes its energy depend on its thickness. So its figures are unreliable, and none is given as a value."], "on_the_method": {"known_error": "None applies, since it gives no value."}}, "run_times": {"this_property": ["The learned potential PET-OMat, first guess at the structure, which DFT may not use (8 atoms): 8 s on 4 vCPUs (AMD EPYC).", "The learned potential PET-OMat, screening and relaxations of candidate slabs, 5 runs (at most 128 atoms): from 47 s (1 face) to 4.2 min (9 faces) on 16 vCPUs, summing to 16 min.", "r²SCAN single point, 13 runs (cell with vacuum): from 22 s (48 atoms, 20 k-points) to 5.2 min (88 atoms, 81 k-points) on 16 vCPUs (AMD EPYC), summing to 24 min.", "r²SCAN single point, 8 runs: from 7 s (8 atoms, 120 k-points) to 63 s (8 atoms, 2,025 k-points) on 4 vCPUs (AMD EPYC), summing to 3.2 min.", "r²SCAN single point, 4 runs: from 7 s (8 atoms, 160 k-points) to 1.9 min (16 atoms, 1,080 k-points) on 4 vCPUs (Intel Xeon), summing to 3.6 min.", "r²SCAN single point (16 atoms, 1,125 k-points): 5 s on one H100 GPU.", "r²SCAN single point (8 atoms, 3,483 k-points): 2.4 min on 16 vCPUs (Intel Xeon).", "r²SCAN relaxation in a fixed cell (32 atoms, 12 k-points, cell with vacuum, 5 steps): 33 s on 4 vCPUs (AMD EPYC 9R45).", "r²SCAN relaxation in a fixed cell (48 atoms, 12 k-points, cell with vacuum, 5 steps): 29 s on 16 vCPUs (AMD EPYC).", "r²SCAN single point with band energies (48 atoms, 20 k-points, bands at 22 k-points, cell with vacuum): 40 s on 16 vCPUs (AMD EPYC).", "r²SCAN single point with band energies, 2 runs (8 atoms, bands at 1 k-point): 6 s (5×5×5 k-mesh) and 7 s (128 k-points) on 4 vCPUs (AMD EPYC).", "HSE06 single point (8 atoms, 128 k-points): 8 s on 16 vCPUs (Intel Xeon).", "HSE06 single point (32 atoms, 6 k-points, cell with vacuum): 36 s on 16 vCPUs (AMD EPYC).", "Together these used 12 vCPU-hours and 5 s of an H100.", "These runs were for 7 cuts of its faces together."]}}